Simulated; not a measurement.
{"formula": "CdZn4S5", "space_group": "P3m1", "property": "point defect", "of": {"defect": "Pm on Cd's site", "site": ["Cd", "1a", 0, 0, 0]}, "method": {"name": "r²SCAN supercell at one k-point, searched from several starting structures in PBEsol, corrected for its size, and set against HSE06's band edges, with the 4f electrons of Pm held in the core, as many as Pm³⁺ has", "program": "VASP 6.6.1, with our DFT code for the band edges and the permittivity, and pydefect 0.10.1 for the correction", "known_error": "This sort of defect wasn't checked systematically, but donors' levels deeper than 0.1 eV were 0.4 eV from measured ones on average, and anion vacancies' 0.6 eV; any level at which the 4f shell of Pm gains or loses an electron is missing, and so is any charge that needs one; formation energies were 0.5 eV off for Schottky and Frenkel pairs, nearly all in halides, and a like calculation of neutral oxygen vacancies was 0.8 eV off."}, "notes": ["Charges from +1 to −1 were calculated, in a supercell of 180 atoms whose images lie 11.6 Å apart. There, at one mean-value k-point, away from Γ, VASP relaxed eleven defect structures with PBEsol, and then, with r²SCAN, the best at each charge that the defect held. A relaxation stops, often at its first step in the second functional, once it is predicted to gain under 4 meV more in the first or 8 meV in the second, and that gain is counted. One that runs out of steps may have up to 50 meV left. The size correction (after Kumagai and Oba) uses a static permittivity of 8.5 to 8.8 by axis. Of two sites it is on the one that is lowest at a charge of +1, by 0.17 eV in PBEsol. Its other charges were started only there, and on another site its levels may differ.", "The remaining notes are on the crystal's structure and ground state.", "The gap in r²SCAN is typically 20 to 30% too narrow, by our tests."], "caution": "Some of these results are doubtful; see the notes after them.", "values": {"host_band_gap_eV": 2.56, "stable_charges": [1, 0], "transition_levels": [{"charges": "+1/0", "above_valence_band_eV": 2.52, "below_conduction_band_eV": 0.05, "kind": "shallow donor"}], "formation_energy_with_fermi_level_at_valence_band_top_eV": {"+1": -0.34, "0": 2.18}, "formation_energy_with_fermi_level_in_mid_gap_eV": 0.94, "growth_for_these_energies": {"favours_the_defect": "most", "chemical_potentials_from_elements_at_0_K_eV": {"Pm": -3.56, "Cd": 0.0}, "in_equilibrium_with": ["the phases into which the crystal would decompose, in its place", "elemental Cd", "solid CdS from the Materials Project", "solid Pm₂S₃ (structure by analogy)"]}}, "structure": {"cell": {"a": 3.864, "c": 31.972}, "sites": [["Cd", "1a", 0, 0, 0], ["Cd", "1a", 0, 0, 0.2094], ["Zn", "1a", 0, 0, 0.4092], ["Zn", "1a", 0, 0, 0.6029], ["Zn", "1a", 0, 0, 0.7966], ["Zn", "1b", "1/3", "2/3", 0.1027], ["Zn", "1b", "1/3", "2/3", 0.3123], ["Zn", "1b", "1/3", "2/3", 0.506], ["Zn", "1b", "1/3", "2/3", 0.6998], ["Zn", "1b", "1/3", "2/3", 0.8932], ["S", "1a", 0, 0, 0.0791], ["S", "1a", 0, 0, 0.2885], ["S", "1a", 0, 0, 0.4822], ["S", "1a", 0, 0, 0.676], ["S", "1a", 0, 0, 0.8697], ["S", "1b", "1/3", "2/3", 0.1754], ["S", "1b", "1/3", "2/3", 0.3854], ["S", "1b", "1/3", "2/3", 0.5791], ["S", "1b", "1/3", "2/3", 0.7728], ["S", "1b", "1/3", "2/3", 0.9659]], "relaxed_in": "r²SCAN", "starting_structure": "a calculated one from the Materials Project"}, "ground_state": {"method": "r²SCAN", "program": "our DFT code", "energy_above_hull_meV_per_atom": 23, "magnetic_order": "none"}, "notes_on_the_results": {"notes": ["Aligned by the mean electrostatic potential, HSE06's valence-band top lies 0.41 eV below r²SCAN's, and its conduction-band bottom 0.21 eV above r²SCAN's, whose gap is 1.95 eV with the supercell's settings. Unless it is said below, a deep level stays put while those edges move, so its depth changes by that edge's shift.", "The level (+1/0) is shallow: no deeper state of its electron was found by a search that began in PBEsol, and a hydrogen-like model with a calculated band mass of 0.25 free-electron masses binds it by roughly 0.046 eV.", "At a charge of +1, it has 4 S at 2.60 to 2.71 Å, where Cd had 4 S at 2.48 to 2.53 Å.", "These energies put the crystal 23 meV per atom above its competing phases of other formulas, which is within the functional's error, so it is taken as level with them, which narrows the chemical potentials' range or fixes them.", "The 4f electrons of Pm are held in the core, so any band edge, level or trapping that they would bring is left out. At a charge of −1 the extra electrons spread widely from each of the search's usual starting structures that settled in PBEsol, whose conduction band lies too low. So four distorted starting structures were relaxed again at a k-point where that band lies 0.65 eV higher. None gave a settled structure with those electrons localised in the gap. A DX centre isn't ruled out.", "With the Fermi level less than 0.34 eV above the valence-band top its energy is below zero, so it would form until it had pushed the Fermi level back.", "Only the nearest neighbours are listed, so longer bonds may be left out. HSE06 often makes so wide a gap too narrow, by a few tenths of an eV or, in the widest, by over 2 eV, so levels may lie further from one edge or both than is given, and one just inside the true gap may be missed. The edges' error also passes into the formation energies of charged states, and of those with a shallow or localised carrier."]}, "run_times": {"this_property": ["Our DFT code, r²SCAN single point (20 atoms, 36 k-points): 11 s on 4 vCPUs (Intel Xeon 6975P-C).", "Our DFT code, HSE06 single point (20 atoms, 36 k-points): 73 s on 16 vCPUs (AMD EPYC).", "Our DFT code, r²SCAN single point with band energies (20 atoms, 64 k-points, bands at 4 k-points): 19 s on 4 vCPUs (AMD EPYC).", "Our DFT code, r²SCAN DFPT Γ-point phonons, permittivity and Born charges with their ground state (20 atoms, 49 k-points, further k-points of its own for the field's response): 2.2 min on 16 vCPUs (AMD EPYC).", "pydefect, finite-size charge corrections, 10 runs: 3 to 4 s each on 4 vCPUs, summing to 31 s.", "Its runs, timed or not, include those on the perfect crystal, and any on an element, but not those behind its hull of competing phases."]}}